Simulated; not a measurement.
{"formula": "BaIrIn", "space_group": "P2_1/c", "property": "optical response and colour of a metal", "method": {"name": "r²SCAN", "program": "dft", "known_error": "In our tests on 21 metals, its reflectance near 633 nm missed the measured one by 4 percentage points in the median, but by 19 to 28 in copper, TiN and AuAl₂, and in an earlier test by 38 in VN."}, "notes": ["The spectrum is that of independent particles, without local fields or spin–orbit coupling. The free electrons' damping isn't calculated, but taken as 0.1 eV. The transitions between bands are smeared by 0.1 eV, and their lifetimes, which would smooth peaks and dips, are left out.", "A reflectance is a flat surface's at normal incidence, and the colour is that of its mirror reflection in daylight. They and ε are means over polarisations. The film is free-standing and has that mean ε, and the sunlight is AM1.5G. The sphere is far smaller than the wavelength, and a value for a range is a mean over photon energy.", "The lowest plasmon is taken as the first energy at which ε₁ rises through zero with an ε₂ under 2, or under 5 if that zero is sharp. The strongest peak of energy loss can lie far higher. Over 8 eV ε₁ often grazes zero, so the plasmon can be many eV wide, and another zero could have counted. Its energy hasn't been tested against measurement."], "structure": {"cell": {"a": 7.161, "b": 6.791, "c": 9.26, "beta": 127.18}, "sites": [["Ba", "4e", 0.1886, 0.1333, 0.4053], ["Ir", "4e", 0.3718, 0.6059, 0.3544], ["In", "4e", 0.3168, 0.6499, 0.6164]], "relaxed_in": "r²SCAN", "starting_structure": "a calculated one from the Alexandria database"}, "values": {"unscreened_plasma_energy_of_free_electrons_eV": 2.37, "least_unscreened_plasma_energy_over_polarisations_eV": 1.71, "polarisation_of_plasmon_and_onset": "in the direction in which the crystal conducts best", "lowest_plasmon_eV": 9.94, "interband_onset_eV": null, "reflectance_percent": {"450 nm": 40, "550 nm": 43, "633 nm": 46, "650 nm": 47}, "permittivity_at_633_nm": {"ε1": 1.4, "ε2": 11}, "interband_ε2": {"0.5 eV": 55, "0.75 eV": 33, "1 eV": 22, "1.25 eV": 17, "1.5 eV": 12, "2 eV": 11, "3 eV": 10, "5 eV": 5.0}, "colour_CIELAB": {"L*": 72, "a*": 1, "b*": 3, "C*": 3}, "sunlight_absorbed_by_an_opaque_piece_percent": 50, "daylight_through_a_10_nm_film_percent": 39, "width_of_hyperbolic_range_eV": 0.0, "absorption_of_a_small_sphere_in_water_um2_per_um3": {"400 to 700 nm": 21, "700 to 1350 nm": 7.4}, "mean_interband_ε2_from_800_to_2500_nm": 26}, "ground_state": {"method": "r²SCAN", "program": "dft", "energy_above_hull_meV_per_atom": 96, "magnetic_order": "none"}, "notes_on_the_results": {"notes": ["The free electrons' plasma energy is 2.37 eV (3.0 along c, 2.2 along b and 1.7 perpendicular to the bc plane). The plasmon is given for light polarised in the direction in which the crystal conducts best. That polarisation's ε₁ first rises through zero at 4.68 eV, but with an ε₂ of 4.4 that is too damped to count as a plasmon. With such a loss a zero counts only if its width is under a fifth of its energy, and this one's width is 2.72 eV. The lowest zero that is sharp, or has little loss, is the plasmon at 9.94 eV.", "For light polarised in the direction in which the crystal conducts best, the ε₂ of the transitions between bands is already over 1 at 0.3 eV, the lowest energy that is looked at, so no onset is given. A clear window, in which it stays under 1 just above the plasmon, is looked for only where the plasmon lies under 5 eV.", "At 633 nm, by axis, ε is −5.0 + 12i at 6° from c, −0.68 + 9.7i along b and 9.9 + 12i nearly perpendicular to the bc plane. Depending on the polarisation, the reflectance runs from 40 to 56%, a contrast of 15 points by the unrounded values.", "The absorption of a small sphere of it in water has no strong, clear peak between 0.5 and 5 eV, but rises to 73 μm² per μm³ by 5 eV. The sphere's plasmon needs ε₁ near −3.5 and a small ε₂.", "From 0.40 eV to 4.48 eV, ε₁ is negative for one polarisation and positive for another, and that is the widest of several such stretches. But to count as hyperbolic it has to be larger in size than ε₂ in both, and no such range is 0.05 eV wide. Within that stretch it comes nearest at 1.44 eV, where ε is −12 + 17i at 9° from c and 8.8 + 10i nearly perpendicular to the bc plane.", "The remaining notes are on the crystal's structure and ground state.", "Another structure of this formula, one from Alexandria in space group C2/m, lies 14 meV per atom below the crystal."]}, "run_times": {"this_property": ["r²SCAN single point with independent-particle optics (12 atoms, 168 k-points, 84-point k-mesh for the optics, 218 bands, k·p interpolation between the k-points): 1.7 min on 16 vCPUs (Intel Xeon)."]}}